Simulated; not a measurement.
{"formula": "CsAc(SeO4)2", "space_group": "P-3", "property": "band gap", "method": {"name": "HSE06, without phonons or spin–orbit coupling, but for the values that name the coupling", "program": "dft", "known_error": "In our tests on crystals other than halides to which it gave 4 to 6 eV, HSE06 missed 14 measured band gaps by 0.4 eV on average, nearly always too narrow, and 28 edges of absorption by as much, either way."}, "notes": ["The change that spin–orbit coupling makes to the gap is from HSE06 made self-consistent with it."], "values": {"band_gap_eV": 5.99, "gap_type": "direct", "valence_top_at": "Γ", "conduction_bottom_at": "Γ", "least_direct_gap_eV": 5.99, "band_gap_with_spin_orbit_eV": 5.93, "least_direct_gap_with_spin_orbit_eV": 5.93}, "structure": {"cell": {"a": 5.655, "c": 9.174}, "sites": [["Cs", "1a", 0, 0, 0], ["Ac", "1b", 0, 0, 0.5], ["Se", "2d", "1/3", "2/3", 0.2618], ["O", "2d", "1/3", "2/3", 0.0857], ["O", "6g", 0.0869, 0.3738, 0.3273]], "relaxed_in": "r²SCAN", "starting_structure": "a calculated one from the Alexandria database"}, "ground_state": {"method": "r²SCAN", "program": "dft", "energy_above_hull_meV_per_atom": 33, "band_gap_eV": 4.78, "band_gap_with_spin_orbit_eV": 4.74, "magnetic_order": "none"}, "notes_on_the_results": {"notes": ["The remaining notes are on the crystal's structure and ground state.", "The crystal lies 33 meV per atom above another structure of this formula, one built by analogy with a form of NaPrSe₂O₈, in space group C2/m."]}, "run_times": {"this_property": ["HSE06 single point, 2 runs (12 atoms): 19 s (18 k-points) and 26 s (32 k-points) on 16 vCPUs (Intel Xeon).", "HSE06+SOC single point (12 atoms, 18 k-points): 2.8 min on 32 vCPUs (AMD EPYC).", "Together these used 1.7 vCPU-hours."]}}